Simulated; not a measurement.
{"property": "XPS core-level shifts at a defect", "host": "bixbyite Y₂O₃", "formula": "Y2O3", "space_group": "Ia-3", "defect": "Al on a site of Y next to N on a site of O", "symbol": "Al_Y–N_O(-1)", "charge": -1, "series": ["Core-level shifts of N in bixbyite Y₂O₃", "Core-level shifts of Al in bixbyite Y₂O₃", "Core-level shifts of the host's atoms around a guest on a site of Y next to N on a site of O in bixbyite Y₂O₃"], "method": "Every value is calculated by DFT, and not measured, in the plane-wave PAW program VASP 6.6.1. The cell has 160 sites, on a lattice from r²SCAN in our DFT code, with one mean-value k-point, a cutoff of 410 eV and the PAW files Al_GW, N, O and Y_sv. The start is the lowest state of this charge in an earlier search of many sites, shapes and spins, in r²SCAN and HSE06. Its relaxation is in the meta-GGA r²SCAN, as a closed shell. That state's bonds, charges and core levels are used to choose at most three atoms, within 5.5 Å of the defect. On that structure, r²SCAN, the screened hybrid HSE06 and the GGA PBEsol give each one's binding energy as the difference of two total energies (ΔSCF), without and with a whole core hole. Its electron leaves the cell, the valence electrons relax, and the atoms and the other core electrons are held. The hole has no spin, and there is no spin–orbit coupling. Such an energy holds a constant of the PAW file, so only its shift is given, from a reference in the same supercell. Our own code aligns each cell with the perfect one by its far atoms' core levels, and takes out the potential of a charged defect's images, as Kumagai and Oba's point charges (Phys. Rev. B 89, 195205) in the crystal's calculated static permittivity. Bader charges are from critic2, with the smooth valence density summed in the whole density's basins, so they can differ from all-electron ones. The warm-ups start from neutral atoms' density, which in a charged cell draws a harmless warning from VASP's mixer (BRMIX).", "definitions": "A positive shift is to a higher binding energy. It's that between two peaks of one sample, with one Fermi level, in the limit of few defects. A defect that moves the Fermi level also moves all the peaks together, which isn't counted. A charged defect's own potential is counted, with no screening by free carriers or by a nearby defect of the other sign. The initial-state part is from the Kohn–Sham core level in the ground state, and the screening part is the rest, which is negative where the electrons screen the hole better than at the reference. The final state is the one that an SCF with a closed shell reached, and there are no satellites, widths or intensities. Few atoms lie beside a dilute defect, so a shift doesn't show that its peak could be seen. A small v is a vacancy.", "lab_check": "This method missed its lab check, whose mark was a mean miss of 25%. On 36 shifts of a host's atom with one or two known bonds changed, r²SCAN's mean miss was 0.63 eV, or 56% of the measured shifts' mean size (59% in HSE06 and 52% in PBEsol). Of the 34 that were measured at 0.3 eV or more, it gave 33 the right sign and 1 almost no shift, but it gave the smaller shift of Si–H in silicon the wrong sign. All are lines of O, C, Si, Ge or As, so no metal's line was checked, and none was measured at a lone defect in a bulk crystal. They are of the same bond at a surface, at an interface or in a film, where its strain, screening and charge differ. Our shift was too large in 13 of the 14 where our defect was charged (mostly O–H), and too small in 15 of the 22 where it was neutral. On 6 shifts between two forms of a guest, mostly in heavily doped or implanted samples, r²SCAN's mean miss was 2.55 eV (89%), with every sign right. Most of that miss is from two shifts in SiO₂ between forms of opposite charge, which it made about 2.5 times too large.", "known_error": "In our tests in r²SCAN, a cell about twice as large moved 35 shifts at 16 charged defects by a mean 0.02 eV (1.5% of their mean size) and at most 0.08, and 12 shifts at 6 neutral ones by a mean 0.04 eV (6%) and at most 0.15, at a deep defect in silicon. A cutoff of 600 eV with harder PAW files for the light elements moved 20 shifts by a mean 0.01 eV (0.7%). Like atoms' core levels in the perfect cells differ by up to 0.04 eV, and mostly by under 0.01, so a shift of under 0.1 eV means little. Searching 61 defects again, with three times the random moves, found a lower state at 7 of their 183 stable charges (4%).", "notes": ["In our tests on a few gas molecules, the frozen core of this PAW file for Al put two Al 2p shifts a mean 0.15 eV (12%) off all-electron ΔSCF's in PySCF."], "lines": [{"line": "N 1s", "atom": "N1", "which": "the defect's own N", "neighbours_in_r²SCAN": "1 Al at 1.91 Å and 3 Y at 2.32 to 2.38 Å", "Bader_charge_in_r²SCAN_e": -2.07, "against": "the line of N_O(-1) in the same crystal", "shift_eV": {"r²SCAN": 0.34, "HSE06": 0.36, "PBEsol": 0.29}, "agreement_between_methods": "The three methods agree on the sign. They span 0.07 eV, or 21% of their mean size.", "parts_in_r²SCAN_eV": {"initial_state": 0.27, "screening": 0.07}, "alignment_and_images_included_in_r²SCAN_eV": -0.01, "reference_sites_in_r²SCAN": [{"neighbours": "4 Y at 2.21 to 2.29 Å", "Bader_charge_e": -1.88}]}, {"line": "Al 2p", "atom": "Al2", "which": "the defect's own Al", "neighbours_in_r²SCAN": "3 O at 1.87 to 1.94 Å and 1 N at 1.91 Å", "Bader_charge_in_r²SCAN_e": 2.45, "against": "the line of Al_Y(0) in the same crystal", "shift_eV": {"r²SCAN": -0.88, "HSE06": -0.9, "PBEsol": -0.81}, "agreement_between_methods": "The three methods agree on the sign. They span 0.09 eV, or 10% of their mean size.", "parts_in_r²SCAN_eV": {"initial_state": -0.68, "screening": -0.2}, "alignment_and_images_included_in_r²SCAN_eV": -0.23, "reference_sites_in_r²SCAN": [{"neighbours": "4 O at 1.85 to 1.89 Å", "Bader_charge_e": 2.48}]}, {"line": "Y 3d", "atom": "Y8", "which": "the Y whose bonds the defect changes most, or one of several such, which is on or near a site of its own, 2.4 Å from the nearest part of the defect", "neighbours_in_r²SCAN": "5 O at 2.16 to 2.44 Å and 1 N at 2.38 Å", "Bader_charge_in_r²SCAN_e": 2.16, "against": "the line of Y on the same kind of site in the perfect crystal", "shift_eV": {"r²SCAN": -0.75, "HSE06": -0.77, "PBEsol": -0.71}, "shift_from_the_mean_line_of_all_its_sites_eV": {"r²SCAN": -0.77, "HSE06": -0.8, "PBEsol": -0.73}, "agreement_between_methods": "The three methods agree on the sign. They span 0.06 eV, or 8% of their mean size.", "parts_in_r²SCAN_eV": {"initial_state": -0.6, "screening": -0.15}, "alignment_and_images_included_in_r²SCAN_eV": -0.24, "reference_sites_in_r²SCAN": [{"share": 0.25, "neighbours": "6 O at 2.28 Å", "Bader_charge_e": 2.21, "shift_from_the_mean_eV": 0.08}, {"is_this_atom's": true, "share": 0.75, "neighbours": "6 O at 2.25 to 2.33 Å", "Bader_charge_e": 2.2, "shift_from_the_mean_eV": -0.03}]}], "structure_in_r²SCAN": {"shape": "One N lies 0.42 Å from a 4-fold site of O, with 1 Al at 1.91 Å and 3 Y at 2.32 to 2.38 Å. One Al lies on a 6-fold site of Y, with 3 O at 1.87 to 1.94 Å and 1 N at 1.91 Å. Those two atoms are 1.91 Å apart. The site of Y that holds Al is of kind 2 of 2, which has 6 O at 2.25 to 2.33 Å in the perfect crystal.", "largest_force_eV_per_Å": 0.02, "triplet_above_the_closed_shell_at_this_structure_and_k_point_eV": 3.64, "nearest_and_most_shifted_atoms": {"columns": "atom, x, y and z (Å from the defect's middle), Bader charge (e), and initial-state shift (eV; Al 2p, N 1s, O 1s and Y 3d) from its own site in the perfect crystal, or for one of the defect's own atoms from its reference", "rows": ["N1 -0.433 0.574 0.632 -2.07 +0.27", "Al2 0.433 -0.574 -0.632 +2.45 -0.68", "O3 1.644 -1.602 0.349 -1.56 -0.15", "O4 1.628 0.338 -1.744 -1.56 -0.13", "O5 -0.431 -1.744 -1.916 -1.57 -0.17", "Y6 0.494 2.286 1.887 +2.15 -0.35", "Y7 -2.038 -0.615 1.880 +2.17 -0.51", "Y8 -2.068 1.973 -0.377 +2.16 -0.60", "O9 -1.284 -2.384 0.835 -1.43 -0.80", "O10 -1.296 1.139 -2.215 -1.43 -0.78", "O11 -3.518 0.430 0.479 -1.47 -0.32", "O12 -0.760 3.655 0.479 -1.47 -0.30", "O13 1.685 0.782 3.066 -1.47 -0.28", "Y14 0.474 -2.920 1.973 +2.19 -0.39", "Y15 0.471 1.700 -3.330 +2.19 -0.37", "Y16 -2.093 -0.565 -3.269 +2.20 -0.14", "O17 -3.227 3.255 -1.945 -1.46 -0.45", "O18 -3.650 -1.996 3.034 -1.47 -0.41"]}, "references": {"Al_Y(0)": "One Al lies on a 6-fold site of Y, with 4 O at 1.85 to 1.89 Å. The site of Y that holds Al is of kind 2 of 2, which has 6 O at 2.25 to 2.33 Å in the perfect crystal.", "N_O(-1)": "One N lies on a 4-fold site of O, with 4 Y at 2.21 to 2.29 Å."}, "primitive_cell_Å": ["5.3045 5.3045 5.3045", "5.3045 -5.3045 -5.3045", "-5.3045 5.3045 -5.3045"], "supercell_matrix": [[-1, 1, 0], [0, -1, 1], [1, 2, 1]], "nearest_image_Å": 15}, "run_times": ["r²SCAN relaxation in VASP, with core levels and a triplet's single point, 3 runs (160 atoms): 1,226 to 2,291 s each on 16 vCPUs (AMD EPYC, Intel Xeon).", "r²SCAN relaxation of the perfect cell in VASP, with core levels and Bader charges (160 atoms): 566 s on 16 vCPUs (AMD EPYC).", "r²SCAN single point in VASP, and its Bader charges in critic2, 4 runs (160 atoms): 364 to 779 s each on 16 vCPUs (AMD EPYC, Intel Xeon).", "r²SCAN single points without a core hole and with each, in VASP, from a semilocal warm-up, 5 runs (160 atoms): 532 to 3,636 s each on 16 vCPUs (AMD EPYC, Intel Xeon).", "HSE06 single point without a core hole, in VASP, from a semilocal warm-up, 4 runs (160 atoms): 2,949 to 4,765 s each on 16 vCPUs (AMD EPYC).", "HSE06 single point with a core hole, in VASP, from a semilocal warm-up, 8 runs (160 atoms): 2,388 to 4,084 s each on 16 vCPUs (AMD EPYC, Intel Xeon).", "PBEsol single points without a core hole and with each, in VASP, from a semilocal warm-up, 5 runs (160 atoms): 437 to 1,617 s each on 16 vCPUs (AMD EPYC, Intel Xeon).", "PBEsol single point without a core hole, in VASP, from a semilocal warm-up (160 atoms): 256 s on 16 vCPUs (AMD EPYC)."]}